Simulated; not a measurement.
{"formula": "Er6NiI10", "space_group": "P-1", "property": "band gap under pressure", "method": {"name": "r²SCAN+rVV10, from cells of slightly less and more volume with the shape and atoms relaxed, at 0 K", "program": "our DFT code", "known_error": "In our tests of r²SCAN on nine mostly stiff crystals without moments, the gap's dE/d ln V was on average 1.0 eV from the measured one and its dE/dP 7 meV per GPa, though a soft crystal's error per GPa can be many times that; none of those tests used our PAW files with 4f in the core."}, "notes": ["With 4f held in the core, the band edges are those of the other electrons, and the real crystal may have a 4f level between them.", "The slopes leave out spin–orbit coupling, which can change them.", "The remaining notes are on the crystal's structure and ground state.", "Er is calculated as trivalent, with its 4f electrons held in the core, so their moment and levels are left out. Its PAW file is pslibrary's, regenerated with an added f projector that was set by agreement with VASP.", "The ground state's values with spin–orbit coupling are our DFT code's without it, plus the changes that VASP finds in r²SCAN, since our DFT code can't add it with our PAW files that hold 4f electrons in the core."], "caution": "The crystal's structure or ground state is in some doubt; see the notes after the results.", "structure": {"cell": {"a": 7.492, "b": 9.408, "c": 9.416, "alpha": 107.38, "beta": 97.07, "gamma": 104.99}, "sites": [["Er", "2i", 0.0286, 0.7184, 0.9153], ["Er", "2i", 0.1114, 0.0388, 0.7622], ["Er", "2i", 0.3432, 0.1226, 0.1625], ["Ni", "1a", 0, 0, 0], ["I", "2i", 0.0874, 0.3745, 0.8147], ["I", "2i", 0.2182, 0.7359, 0.6456], ["I", "2i", 0.2671, 0.0907, 0.4681], ["I", "2i", 0.3612, 0.4596, 0.277], ["I", "2i", 0.452, 0.8103, 0.0948]], "relaxed_in": "r²SCAN+rVV10", "starting_structure": "a calculated one from the Materials Project"}, "values": {"gap_slope_with_pressure_meV_per_GPa": -99.7, "gap_slope_with_log_volume_eV": 2.3, "least_direct_gap_slope_with_log_volume_eV": 1.97, "hydrostatic_bulk_modulus_GPa": 23.1}, "ground_state": {"method": "r²SCAN+rVV10", "program": "our DFT code", "energy_above_hull_meV_per_atom": 0, "band_gap_eV": 0.72, "band_gap_with_spin_orbit_eV": 0.7, "magnetic_order_without_4f_moments": "none"}, "notes_on_the_results": {"notes": ["With 2% less and more volume (steps of 0.02 in ln V), and the shape and atoms relaxed, the pressure changes by +0.49 and −0.43 GPa, which is a bulk modulus of 23.1 GPa. Each 1% of volume changes a by 0.30%, b by 0.29% and c by 0.31%, and the angles too.", "The r²SCAN+rVV10 gap changes by −47 meV when squeezed and by +45 meV when stretched, so dE/d ln V is 2.30 eV and dE/dP is −99.7 meV per GPa.", "The least direct gap changes by −40 meV when squeezed and by +38 meV when stretched, so its dE/d ln V is 1.97 eV and its dE/dP is −85.1 meV per GPa.", "The remaining notes are on the crystal's structure and ground state.", "At its size, the gap in r²SCAN+rVV10 is typically 20 to 40% too narrow, by our tests, and can be under half the real one."]}, "run_times": {"this_property": ["Our DFT code, r²SCAN+rVV10 relaxation in a fixed cell, 9 runs (17 atoms, 80 k-points): from 42 s (1 step) to 1.7 min (4 steps) on 16 vCPUs (AMD EPYC), summing to 12 min.", "Our DFT code, r²SCAN+rVV10 single point with band energies, 3 runs (17 atoms, bands at 65 k-points): from 29 s (45 k-points) to 36 s (36 k-points) on 16 vCPUs (AMD EPYC), summing to 96 s.", "Together these used 3.5 vCPU-hours."]}}